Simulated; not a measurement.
{"material": "amorphous Si₄O₅N₂", "defect": "interstitial Na", "method": "These results are calculated by density functional theory, in the hybrid HSE06 unless a key names another functional. The film is modelled by 6 periodic cells, with no surface, which were chosen from 32 for a low energy, a wide gap and few dangling bonds. First learned NEP potentials quenched them from the melt at about 4 K/ps and a chosen density, with springs against gas molecules, and the learned PET-MAD-S 1.6 annealed those. r²SCAN then aged each by keeping whichever of over 100 local disturbances lowered it, and r²SCAN+rVV10 relaxed it to zero stress. Plain r²SCAN then relaxed its atoms once more. Each site is a random hollow of a cell. The film only relaxes about the defect, and isn't melted or annealed with it, so an impurity that was there during growth may be bonded otherwise. The search can move the defect by a bond or more, and to another place at each charge. Our plane-wave PAW DFT code relaxed each charge at fixed volume and spin, first in r²SCAN (500 eV) from distorted starts and from the neighbouring charges' structures, and then in HSE06 (450 eV) from the best of those, at the k-point (¼, ¼, ¼), with Γ too for the band edges. Spin–orbit coupling and zero-point motion are left out. Charged cells have Kumagai and Oba's correction, and vertical levels that of Gake et al., both in our own code, with the film's dielectric constants from perturbation theory in r²SCAN, at Γ in one to three of its cells.", "known_error": "In our tests, mostly on vacancies, H and main-group guests in oxides and nitrides, a site's thermodynamic level in HSE06 moved by 0.05 eV in VASP at the same structures (root mean square), by 0.2 in a cell four times as large, and by 0.2 with 60% more starts, which moved a mean of six sites by 0.1. Most hardly moved, and a few by 1 eV or more. Those starts moved HSE06's vertical levels by 0.4 eV, and formation energies in both HSE06 and r²SCAN by 0.2, apart from two sites in Si₃N₄. Where we compared them, HSE06's gaps of such cells lay from about 1.5 eV under measured ones (SiO₂ and AlN) to about 1 over (Nb₂O₅), so whether a level near an edge is in a real film's gap isn't settled.", "check_against_measurements": "We found no measured level of an identified defect in an amorphous nitride. In HSE06, eleven vertical levels in amorphous oxides were 0.9 eV from measured absorption, photoemission and detrapping energies (root mean square), which misses our bar of 0.6, though an absorption also has the attraction that these leave out. The error in a change was 1.2 eV, against 2.1 for predicting none. HSE06's thermodynamic levels in two silicate glasses failed against redox potentials in melts: under 80% of pairs were in order, and changes were worse than predicting none. A melt compensates each charge and these cells don't, and the errors follow the defect's charge, by about 1 eV for each unit.", "warnings": ["Some of these results are doubtful; see the notes after them."], "definitions": "A level is the Fermi level at which two relaxed charges are equal in energy, whatever barrier lies between them. A vertical level keeps the atoms of its first charge, and has no attraction between electron and hole. Each method's edges are its own highest filled and lowest empty levels of the same cell with nothing added. They can be tail states, and they and the film's own traps can lie on the miscoordinated atoms that a fast quench leaves. U is the level at which a charge gains an electron less that at which it loses one. It is given only at sites where every carrier is on or beside the defect, and the spin on the Na changes in both steps with no bond between anions made or broken, so its mean needn't be the difference of the mean levels. A carrier counts as spread if under about half of it lies in a sphere of 15 atoms' volume. So small a cell can't hold a shallow, hydrogen-like state. A state with no unpaired electron is spin-restricted. Each method has its own state of each charge, which is the lowest that it found, except that one with a spread carrier has to be 0.7 eV lower to count, and one with a carrier trapped elsewhere 0.5 eV. Charges that weren't tried can be lower, as the film itself can trap further carriers. A bond is any contact within 0.45 Å of the covalent radii's sum that no third atom bridges at over 80°. Formation energies have the Fermi level at the method's own valence edge, and exchange atoms with bcc Na. They leave out what the glass itself gained, where undoing the defect shows a gain. If the Na held all the change, its formal valence would be the charge. An atom's spin or share is that in its Voronoi cell.", "charges_tried": ["+1", "0"], "site": "3 of 6", "place_angstrom": [4.86, 4.33, 3.9], "the_host_cells_atoms_by_number_of_bonds_in_r2scan": {"N": {"2": 1, "3": 19}, "O": {"2": 49, "3": 1}, "Si": {"4": 40}}, "structure_before_relaxing_made_from_the_r2scan_host": {"lattice_angstrom": [[11.6, 0.267, -0.137], [0.267, 11.379, 0.111], [-0.137, 0.111, 11.269]], "positions_angstrom": {"N1": [10.66, 8.31, 9.76], "N2": [6.32, 10.65, 8.86], "N3": [9.03, 11.58, 1.66], "N4": [0.38, 2.73, 5.43], "N5": [5.75, 4.04, 0.46], "N6": [9.39, 2.13, 3.01], "N7": [0.46, 5.58, 5.05], "N8": [8.71, 9.1, 3.46], "N9": [8.63, 5.84, 7.69], "N10": [0.14, 0.65, 1.58], "N11": [6.67, 2.21, 2.33], "N12": [10.75, 4.31, 6.97], "N13": [6.75, 9.85, 6.01], "N14": [4.08, 11.04, 10.7], "N15": [3.14, 1.03, 8.37], "N16": [11.04, 7.17, 7.24], "N17": [11.23, 8.55, 4.75], "N18": [7.51, 11.49, 4.0], "N19": [1.23, 5.93, 2.29], "N20": [3.11, 2.29, 5.88], "O21": [8.53, 3.52, 9.01], "O22": [10.58, 6.41, 0.52], "O23": [11.06, 1.41, 7.45], "O24": [10.73, 4.4, 2.2], "O25": [3.9, 9.74, 8.29], "O26": [10.17, 6.84, 2.97], "O27": [8.75, 8.47, 7.62], "O28": [2.94, 11.08, 1.73], "O29": [3.9, 3.63, 8.17], "O30": [2.16, 3.85, 3.79], "O31": [10.66, 10.77, 3.22], "O32": [3.96, 5.94, 7.03], "O33": [4.07, 2.56, 1.99], "O34": [8.33, 3.08, 0.31], "O35": [1.47, 10.13, 3.6], "O36": [3.3, 7.2, 0.8], "O37": [1.34, 1.04, 10.48], "O38": [1.55, 10.59, 7.69], "O39": [4.62, 1.1, 4.02], "O40": [4.81, 9.13, 1.45], "O41": [5.85, 6.69, 0.59], "O42": [3.05, 4.59, 0.67], "O43": [1.83, 1.27, 3.64], "O44": [1.87, 7.54, 6.35], "O45": [5.56, 0.97, 6.52], "O46": [10.76, 10.06, 7.71], "O47": [6.25, 8.66, 4.02], "O48": [3.63, 11.07, 6.06], "O49": [3.56, 2.44, 10.71], "O50": [9.65, 4.41, 4.5], "O51": [1.16, 6.38, 10.83], "O52": [8.02, 4.45, 2.36], "O53": [11.61, 11.2, 5.51], "O54": [8.81, 10.16, 10.03], "O55": [7.75, 1.23, 9.98], "O56": [11.31, 10.87, 10.62], "O57": [6.25, 4.62, 7.84], "O58": [5.22, 0.18, 1.65], "O59": [1.4, 2.96, 7.97], "O60": [4.95, 8.57, 10.26], "O61": [7.26, 5.57, 10.06], "O62": [10.77, 5.58, 9.39], "O63": [6.6, 7.23, 6.44], "O64": [3.04, 6.22, 4.48], "O65": [4.67, 5.67, 9.63], "O66": [4.3, 8.2, 5.75], "O67": [10.1, 9.19, 1.02], "O68": [8.22, 11.56, 7.68], "O69": [10.29, 2.01, 10.48], "O70": [8.93, 7.15, 5.3], "Si71": [2.94, 1.07, 10.08], "Si72": [4.12, 3.39, 0.61], "Si73": [5.16, 1.51, 2.57], "Si74": [10.22, 0.91, 2.2], "Si75": [3.32, 6.95, 5.93], "Si76": [3.11, 10.95, 7.59], "Si77": [11.1, 5.98, 1.97], "Si78": [7.33, 9.91, 4.32], "Si79": [1.48, 0.11, 2.59], "Si80": [4.7, 5.01, 8.13], "Si81": [7.89, 1.13, 2.8], "Si82": [7.65, 4.85, 8.64], "Si83": [8.73, 2.47, 10.25], "Si84": [4.25, 1.02, 5.56], "Si85": [11.66, 11.25, 7.12], "Si86": [5.82, 5.58, 10.8], "Si87": [10.34, 5.67, 7.84], "Si88": [4.74, 7.85, 0.46], "Si89": [5.88, 8.44, 5.6], "Si90": [10.32, 8.54, 8.07], "Si91": [9.41, 10.02, 2.23], "Si92": [8.19, 7.19, 6.76], "Si93": [10.2, 9.68, 10.7], "Si94": [9.71, 7.88, 4.1], "Si95": [9.41, 3.85, 3.0], "Si96": [1.88, 2.52, 4.67], "Si97": [2.24, 5.98, 0.85], "Si98": [0.07, 2.6, 7.14], "Si99": [2.92, 2.53, 7.57], "Si100": [11.06, 4.46, 5.28], "Si101": [11.49, 0.99, 10.96], "Si102": [11.18, 6.78, 10.39], "Si103": [7.14, 3.5, 1.34], "Si104": [1.76, 5.41, 3.88], "Si105": [6.72, 11.09, 7.17], "Si106": [0.36, 7.08, 5.94], "Si107": [4.88, 10.02, 9.55], "Si108": [7.88, 11.23, 9.26], "Si109": [11.73, 10.12, 4.33], "Si110": [4.36, 10.63, 1.11], "Na111": [4.86, 4.33, 3.9]}}, "gap_in_hse06_ev": 5.06, "gap_in_r2scan_ev": 4.09, "levels": [{"charges": "+1/0", "above_valence_edge_in_hse06_ev": 2.84, "below_conduction_edge_in_hse06_ev": 2.22, "above_valence_edge_in_r2scan_ev": 2.02, "notes_on_hse06": ["Here a carrier lies mainly on the film's atoms beyond the defect's first neighbours at charge 0, in a trap that the film has anyway or that the defect made."]}], "states_in_hse06": [{"charge": "+1", "unpaired_electrons": 0, "lowest_of_the_charges_tried_at_fermi_levels": "below 2.84 eV", "formation_energy_in_r2scan_ev": -3.27, "correction_included_in_hse06_ev": 0.48, "bonds_of_the_added_Na": "O at 2.38, O at 2.43, O at 2.52, N at 2.77 Å", "unpaired_electrons_tried_in_either_method": [0], "starts": {"HSE06": 1, "r²SCAN": 7}, "largest_force_ev_per_angstrom": 0.015, "relaxed_positions_of_atoms_that_moved_over_0.15_angstrom": {"Na111": [7.23, 6.86, 2.62]}}, {"charge": "0", "unpaired_electrons": 1, "carriers": "some trapped elsewhere in the film", "lowest_of_the_charges_tried_at_fermi_levels": "above 2.84 eV", "formation_energy_in_r2scan_ev": -1.26, "bonds_of_the_added_Na": "O at 2.39, O at 2.45, O at 2.49 Å", "atoms_with_most_spin": [{"atom": "Si91", "spin": 0.65, "from_the_added_atom_angstrom": 3.4, "bonds": "O at 1.66, N at 1.71, N at 1.76 Å"}], "unpaired_electrons_tried_in_either_method": [1], "starts": {"HSE06": 2, "r²SCAN": 24}, "largest_force_ev_per_angstrom": 0.021, "relaxed_positions_of_atoms_that_moved_over_0.15_angstrom": {"N18": [7.32, 11.49, 3.89], "O31": [10.73, 11.16, 3.74], "O38": [1.59, 10.59, 8.15], "O48": [3.5, 11.06, 6.14], "O53": [12.23, 10.99, 5.73], "Si74": [10.23, 0.8, 2.38], "Si85": [11.82, 11.19, 7.26], "Si91": [8.81, 9.86, 1.83], "Si94": [9.79, 8.01, 4.1], "Na111": [7.3, 6.88, 2.61]}}], "notes_on_the_results": {"warnings": ["HSE06 often shares a hole between two O in silica, as at five of our six sites of Al there, where spin resonance finds it on one."]}}